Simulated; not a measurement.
{"formula": "Cu2AuSbS4", "space_group": "I-42m", "property": "phonon spectrum", "method": {"name": "harmonic phonons by finite displacements in r²SCAN", "program": "Our DFT code for the forces and phonopy 4.13 for the interpolation, with our own scripts for the force constants and sums", "known_error": "In our tests of r²SCAN, 11 of 136 crystals with a measured structure had an imaginary mode, and in 7 crystals whose lowest mode was at 20i to 73i cm⁻¹, VASP's lay within 9 cm⁻¹ of it."}, "notes": ["The force constants are from frozen waves at 4 distinct wavevectors, on a superlattice that is at least 11 Å across. The softest waves were calculated again with more k-points.", "The electrons are smeared by 0.15 eV, which weakens any anomaly that comes from the Fermi surface.", "The zone's boundary is listed only where a wave doubles the cell.", "In a metal an imaginary mode can depend on the functional: in our test on a compound without moments, one of about 70i cm⁻¹ in r²SCAN was a real 75 in PBEsol.", "The k-points can move a metal's low modes far: in our tests a denser mesh raised one by half in one metal, and made a large imaginary one real in another.", "The dispersion's lines are in the reciprocal axes of the conventional cell, and run from Γ up to the wave that doubles the primitive cell. A point with * is interpolated, which is least sure for the lowest branches, and can make a real mode imaginary.", "A negative frequency is an imaginary one.", "Wavevectors q are in the reciprocal axes of the conventional cell.", "The values leave out spin–orbit coupling.", "The remaining notes are on the crystal's structure and ground state.", "r²SCAN puts Cu's and Ag's filled d levels too high, so such a compound's gap is typically 0.6 to 1.1 eV too narrow, and can close."], "caution": "Some of these results are doubtful; see the notes after them.", "structure": {"cell": {"a": 5.528, "c": 10.812}, "sites": [["Cu", "4d", 0, 0.5, 0.25], ["Au", "2a", 0, 0, 0], ["Sb", "2b", 0, 0, 0.5], ["S", "8i", 0.2449, 0.2449, 0.3613]], "relaxed_in": "r²SCAN", "starting_structure": "a calculated one from the Alexandria database"}, "values": {"has_imaginary_modes": true, "most_imaginary_frequency_cm-1": -21, "most_imaginary_at": "Γ", "highest_frequency_cm-1": 330, "optical_frequencies_at_gamma_cm-1": [-21, -21, 32, 71, 82, 82, 123, 123, 139, 196, 208, 208, 249, 249, 259, 271, 276, 282, 301, 301, 321], "frequencies_at_zone_boundary_cm-1": {"q = (1/2, 1/2, 0)": [-19, 8, 27, 47, 54, 56, 58, 80, 109, 111, 121, 136, 207, 213, 223, 229, 241, 256, 261, 284, 298, 300, 309, 326], "q = (0, 0, 1)": [-17, -17, 30, 48, 48, 64, 76, 76, 109, 118, 126, 126, 211, 225, 225, 235, 235, 239, 263, 285, 292, 309, 309, 330], "q = (1/2, 0, 1/2)": [-10, 6, 20, 57, 67, 73, 77, 77, 106, 119, 126, 132, 197, 232, 238, 243, 247, 249, 263, 264, 282, 308, 325, 327]}, "dispersion_cm-1": {"(ζ, 0, 0)": {"ζ = 0": [-21, -21, 0, 0, 0, 32, 71, 82, 82, 123, 123, 139, 196, 208, 208, 249, 249, 259, 271, 276, 282, 301, 301, 321], "ζ = 1/12*": [-22, -20, 4, 19, 22, 34, 70, 82, 82, 123, 124, 139, 196, 209, 210, 249, 249, 260, 271, 276, 281, 302, 303, 321], "ζ = 1/4*": [-16, -15, 13, 44, 49, 61, 71, 81, 85, 121, 125, 137, 195, 213, 219, 248, 249, 263, 268, 273, 278, 306, 312, 321], "ζ = 1/2*": [-8, 11, 19, 58, 67, 74, 74, 79, 104, 120, 127, 131, 197, 232, 232, 244, 252, 253, 259, 263, 280, 311, 325, 326], "ζ = 3/4*": [-10, -9, 26, 58, 59, 67, 72, 79, 112, 117, 127, 127, 204, 230, 232, 237, 243, 244, 261, 271, 285, 311, 322, 329], "ζ = 1": [-17, -17, 30, 48, 48, 64, 76, 76, 109, 118, 126, 126, 211, 225, 225, 235, 235, 239, 263, 285, 292, 309, 309, 330]}, "(ζ, ζ, 0)": {"ζ = 0": [-21, -21, 0, 0, 0, 32, 71, 82, 82, 123, 123, 139, 196, 208, 208, 249, 249, 259, 271, 276, 282, 301, 301, 321], "ζ = 1/8*": [-21, -17, 18, 25, 41, 50, 70, 81, 83, 121, 125, 138, 195, 212, 212, 246, 251, 263, 267, 277, 280, 302, 308, 320], "ζ = 1/4*": [-18, -9, 21, 41, 61, 67, 77, 78, 88, 116, 126, 137, 197, 217, 220, 240, 253, 255, 262, 282, 285, 301, 316, 320], "ζ = 3/8*": [-18, 4, 25, 47, 62, 62, 64, 78, 106, 111, 122, 136, 202, 216, 226, 234, 242, 251, 264, 284, 295, 299, 312, 325], "ζ = 1/2": [-19, 8, 27, 47, 54, 56, 58, 80, 109, 111, 121, 136, 207, 213, 223, 229, 241, 256, 261, 284, 298, 300, 309, 326]}, "(0, 0, ζ)": {"ζ = 0": [-21, -21, 0, 0, 0, 32, 71, 82, 82, 123, 123, 139, 196, 208, 208, 249, 249, 259, 271, 276, 282, 301, 301, 321], "ζ = 1/12*": [-21, -21, 7, 7, 11, 33, 71, 82, 82, 123, 123, 139, 196, 209, 209, 249, 249, 260, 271, 276, 282, 301, 301, 321], "ζ = 1/4*": [-21, -21, 20, 20, 25, 42, 70, 81, 81, 124, 124, 138, 196, 210, 210, 247, 247, 262, 269, 278, 279, 302, 302, 323], "ζ = 1/2*": [-20, -20, 29, 36, 36, 68, 71, 79, 79, 125, 125, 133, 199, 215, 215, 244, 244, 258, 266, 281, 282, 305, 305, 327], "ζ = 3/4*": [-18, -18, 30, 45, 45, 65, 77, 77, 95, 126, 126, 126, 205, 221, 221, 238, 238, 247, 264, 284, 288, 308, 308, 330], "ζ = 1": [-17, -17, 30, 48, 48, 64, 76, 76, 109, 118, 126, 126, 211, 225, 225, 235, 235, 239, 263, 285, 292, 309, 309, 330]}}, "density_of_states": {"bin_width_cm-1": 20, "percent_of_modes": [2, 4, 6, 13, 3, 6, 10, 0, 0, 3, 4, 9, 10, 9, 4, 7, 6], "percent_imaginary": 6.8}, "mean_frequency_cm-1": null, "zero_point_energy_meV_per_atom": null, "vibrational_entropy_J_per_K_mol_atoms": null, "isochoric_heat_capacity_J_per_K_mol_atoms": null}, "ground_state": {"method": "r²SCAN", "program": "our DFT code", "energy_above_hull_meV_per_atom": 99, "magnetic_order": "none"}, "notes_on_the_results": {"notes": ["There are imaginary modes at 4 of the 4 wavevectors that were calculated. The lowest calculated mode is 21i cm⁻¹ at Γ. It has 57% of its kinetic energy on Au, 24% on Cu and 14% on S, and moves the atoms mostly perpendicular to c. Au moves furthest. So the crystal, as calculated, would probably distort at 0 K, unless zero-point motion prevents it. Heat can make such a structure stable, which harmonic phonons can't show.", "The sums over the modes don't count as values, since they need every mode to be real. With every imaginary mode, which is 6.8% of all, taken as a real one of the same size, the sums over the zone give a mean frequency of 167 cm⁻¹, a zero-point energy of 31.0 meV per atom, and at 298 K an entropy of 40.2 and a heat capacity of 23.2 J/(K·mol of atoms). The lowest gap in the spectrum runs from 139 to 195 cm⁻¹.", "It's calculated as a metal, without LO–TO splitting, so if the real crystal has a gap, the top of each band of modes may be too low."]}, "run_times": {"this_property": ["Our DFT code, r²SCAN single point (8 atoms, 600 k-points): 19 s on 4 vCPUs (Intel Xeon).", "Our DFT code, r²SCAN single point, 69 runs: from 20 s (8 atoms, 600 k-points) to 5.2 min (16 atoms, 800 k-points) on 16 vCPUs (Intel Xeon), summing to 1.9 h.", "phonopy, phonon spectrum and thermal properties from given force constants (8 atoms): 2 s on 4 vCPUs (AMD EPYC).", "phonopy, phonon density of states from given force constants (8 atoms): 2 s on 4 vCPUs (AMD EPYC).", "phonopy, phonon dispersion from given force constants (8 atoms): 1 s on 4 vCPUs (AMD EPYC).", "Together these used 31 vCPU-hours."]}}